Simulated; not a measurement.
{"material": "amorphous Al₃₆Si₃₄Y₃₀ oxynitride with 11% N", "nominal_atomic_percent": {"Al": 13.94, "N": 6.74, "O": 54.54, "Si": 13.16, "Y": 11.61}, "how_its_cells_were_made": "The learned potential PET-MAD-S 1.6 cooled 6 melts of about 99 atoms (starting temperature 3800 to 4400 K) at 83 to 97 K/ps, with its pressure corrected to DFT's, to 45% of their starting temperature, and then to 300 K in a few ps. VASP, in r²SCAN+rVV10 without spin, then relaxed each glass's atoms and volume at 0 K. Springs kept the hot anions from pairing. So fast a quench leaves more disorder than a real glass has, and the composition may really crystallise or unmix.", "cell": "Number 1 of 6. One cell's values scatter about the glass's.", "atoms_in_the_cell": {"Al": 14, "N": 7, "O": 53, "Si": 13, "Y": 11}, "structure": {"method": "A learned potential's quench, last relaxed in r²SCAN+rVV10 by our DFT code.", "cubic_cell_side_angstrom": 10.652, "positions_angstrom": {"Al": [[8.17, 10.03, 5.64], [3.31, 9.74, 2.0], [3.93, 7.05, 3.49], [4.8, 4.59, 2.37], [2.81, 0.03, 7.4], [8.46, 4.95, 9.22], [5.83, 9.54, 7.89], [0.17, 4.05, 4.36], [1.89, 2.13, 0.07], [8.16, 9.51, 2.29], [2.51, 5.35, 6.67], [4.04, 7.86, 6.43], [7.24, 7.85, 10.27], [4.57, 2.67, 6.34]], "N": [[5.68, 1.92, 5.12], [0.01, 2.62, 0.21], [4.68, 8.56, 2.65], [4.83, 6.95, 5.11], [2.54, 3.8, 0.15], [2.6, 0.73, 1.03], [0.9, 0.19, 6.82]], "O": [[5.45, 7.26, 0.25], [10.58, 7.18, 8.0], [6.26, 3.63, 2.96], [0.53, 2.67, 5.55], [7.71, 0.08, 1.04], [3.29, 10.54, 3.7], [9.08, 8.97, 6.67], [3.49, 5.76, 2.37], [3.88, 3.17, 3.3], [5.24, 4.07, 0.74], [5.17, 7.88, 7.83], [10.53, 0.63, 1.89], [6.43, 4.88, 5.4], [5.97, 6.23, 2.87], [6.56, 9.98, 6.38], [6.54, 9.4, 9.49], [2.83, 6.93, 7.25], [7.28, 8.14, 1.51], [10.11, 5.3, 9.79], [0.73, 9.7, 10.61], [3.51, 9.51, 6.16], [2.43, 9.46, 8.71], [9.08, 0.73, 9.46], [4.74, 0.28, 8.21], [0.43, 5.62, 3.06], [8.66, 2.54, 2.21], [0.56, 0.53, 4.22], [5.93, 2.73, 7.61], [3.86, 4.27, 6.61], [1.46, 5.19, 5.21], [0.1, 7.55, 4.96], [0.49, 3.08, 2.8], [1.31, 4.88, 7.91], [2.38, 7.42, 4.15], [7.42, 6.33, 9.44], [9.95, 2.75, 8.13], [9.02, 1.03, 5.73], [5.55, 1.15, 2.58], [1.59, 9.21, 2.41], [7.65, 9.93, 3.92], [1.63, 6.53, 10.05], [3.18, 1.67, 6.73], [7.57, 7.21, 4.88], [6.67, 1.16, 9.73], [4.4, 2.5, 9.59], [1.97, 1.11, 9.25], [4.34, 5.22, 9.2], [8.2, 3.35, 10.01], [3.36, 9.17, 0.27], [9.73, 8.86, 2.05], [9.33, 4.59, 5.06], [8.72, 8.98, 9.95], [8.01, 4.87, 7.5]], "Si": [[10.13, 2.18, 1.78], [6.3, 6.3, 4.6], [4.09, 3.99, 10.24], [0.03, 1.07, 5.64], [5.36, 2.43, 3.59], [0.62, 6.03, 8.88], [7.81, 10.44, 10.08], [5.76, 7.61, 1.8], [2.3, 10.29, 10.24], [9.48, 2.36, 9.61], [1.07, 6.5, 4.24], [5.47, 1.64, 8.76], [0.31, 9.73, 1.57]], "Y": [[3.59, 7.45, 9.57], [7.88, 3.22, 5.93], [1.41, 2.63, 7.66], [6.85, 2.32, 1.13], [9.16, 6.7, 6.19], [10.4, 9.4, 8.4], [2.27, 1.64, 3.07], [5.81, 5.48, 7.58], [0.96, 5.01, 0.99], [1.59, 9.4, 4.81], [5.39, 10.27, 4.41]]}}, "density": {"method": "The volume that VASP's r²SCAN+rVV10 gave after the learned potential's quench.", "known_error": "It was 4% from the measured density (root mean square) in 45 oxide glasses and dense films.", "g_per_cm3": 3.66}, "thermal_conductivity": {"method": "Calculated by the harmonic theory of Allen and Feldman, in r²SCAN+rVV10 without spin, by our plane-wave PAW DFT code. That relaxed the cell's atoms again at its volume, to 0.003 eV/Å, and found its force constants by perturbation theory, at 500 eV and Γ. They were interpolated to 4×4×4 wavevectors, with the long-ranged forces of the Born charges. A mode's diffusivity sums its couplings to the others by the heat flux, and we gave that sum's delta function a Gaussian's standard deviation of 1.4 meV, which is four spacings of the lower half of the modes. The modes have Bose–Einstein statistics, and the structure is frozen at every temperature. Anharmonicity, the long free paths of sound waves, any electrons' heat and a film's interfaces are left out.", "known_error": "It usually reads low, and it failed its check on films. For about 55 bulk oxide glasses at room temperature, it gave a median 0.8 of the measured value, and 0.65 to 1.1 for eight in ten. About a quarter of those were measured as diffusivities, which we multiplied by our own heat capacities. For 19 oxide and nitride films the median was 0.8 too, but that range was 0.5 to 1.6, and it predicted the changes between one laboratory's films no better than assuming none. In–Zn and In–Ga–Zn oxides read 0.45 to 0.75, and no oxide of Hf or Zr could be checked. Other temperatures are nearly unchecked, and the cold values can be much lower still, as Si₃N₄'s was at 100 K.", "at_300_k_w_per_m_k": 0.907, "along_x_y_and_z_at_300_k_w_per_m_k": [0.861, 0.904, 0.956], "by_temperature_w_per_m_k": {"100 K": 0.424, "150 K": 0.608, "200 K": 0.74, "250 K": 0.836, "300 K": 0.907, "400 K": 0.999, "500 K": 1.05, "600 K": 1.09}}, "dielectric_response": {"method": "Perturbation theory in r²SCAN+rVV10 by our DFT code, on a shifted 2×2×2 mesh, with the ions' part from the harmonic modes at Γ. One soft mode can dominate that part in a cell.", "known_error": "These weren't themselves checked against measurements. In 356 oxide cells both constants were a median 2% above those of a method in VASP, whose static constant erred by about 25% against measured oxides. That one was 1.6 to 1.8 times too high for five of nine films with much La or Zr, and only 0.4 to 0.6 of the four highest measured constants, those of Nb₂O₅, SrTa₂O₆, LaLuO₃ and a bismuth borate.", "electronic_dielectric_constant": 3.17, "static_dielectric_constant": 10.9, "mean_born_charges_e": {"Al": 2.72, "N": -2.26, "O": -1.95, "Si": 3.13, "Y": 3.68}}, "run_times": ["r²SCAN+rVV10 relaxation, perturbation theory with a field and Allen–Feldman sums in our DFT code (98 atoms): 383 s on 16 vCPUs (Intel Xeon)."]}